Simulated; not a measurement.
{"material": "amorphous La₂Sr₂O₅ on GaN", "family": "amorphous insulators on GaN and silicon carbide", "design": {"channel": "GaN", "host": "Sr", "guest": "La", "share": 0.5, "nitrogen": 0}, "what": "one periodic stack of amorphous La₂Sr₂O₅ and GaN(0001), with two interfaces", "formula": "Ga120La22Sr22H18N120O64", "method": "Quenched from the melt with the learned potential PET-MAD, and partly relaxed in r²SCAN with the channel's inner planes held. The barriers use this stack's line-up, HSE06 edges for the channel, and dielectric-dependent PBE0 edges for the vibrating glass. The channel is two mirrored halves, whose backs are capped with hydrogen and face each other across a gap.", "check_against_measurements": {"summary": "Barriers for holes were compared with 18 photoemission values from three groups, mostly of simple oxides on GaN. A change of insulator within one group's values was 0.63 eV off, against 1.03 eV for predicting no change, but among the metal oxides alone it was hardly better than predicting no change. Barriers for electrons failed the same check (1.6 eV off, no better than no change), and oxynitrides, the interface's own dipole and the other properties are unchecked.", "properties": {"barrier for holes": {"bar": "missed, with an error in a change of 0.63 eV, where 0.5 was allowed and predicting no change gives 1.03", "least_change_taken_as_resolved": "0.65 eV"}}, "failed": {"barrier for electrons": "an error in a change of 1.63 eV, against a bar of 0.50 and 1.60 for predicting no change"}}, "known_limit": "Against 12 measured cases on GaN and SiC, ten of this method's conduction edges were within about 0.8 eV, as often high as low. MgO's was about 3 eV too low, and that of an oxide of Al and Ti 1.5 eV too high. So a change in the barrier for electrons between insulators was no better than predicting none.", "caveats": ["By our own rule, a cell is partly crystallised if its cations' strongest Bragg peak is over half a perfect crystal's. Glassy ones have 0.15 to 0.4 of it, and some lie between.", "The hybrid's gaps of these glasses can miss those of real films by about 2 eV either way. Silica's is 9.9 eV against a measured 8.9 (Afanas'ev and Stesmans, 2000), and MgO's barriers on GaN are 2.3 eV for holes and 0.1 for electrons, against a measured 1.2 and 2.8 (Supardan and colleagues, 2019)."], "against_photoemission": "This very pair wasn't compared. In the check's La₂O₃ on GaN, the barrier for holes is 0.97 eV below one group's measured value. This design may miss by another amount.", "quench_ps": 13.8, "partly_crystallised": false, "strongest_bragg_peak_of_the_cations": 0.277, "barriers_ev": {"electrons": 1.769, "holes": -0.38}, "r2scan_gap_at_one_k_point_ev": 1.27, "largest_force_left_ev_angstrom": 0.351, "structure_from_learned_potential": {"lattice_angstrom": [[9.567, 5.524, 0.0], [-9.567, 5.524, 0.0], [0.0, 0.0, 50.078]], "sites_fractional": [["Ga", 0.9818, 0.4866, 0.5576], ["Ga", 0.177, 0.8317, 0.5616], ["Ga", 0.0052, 0.0037, 0.5506], ["Ga", 0.1626, 0.3244, 0.5615], ["Ga", 0.3217, 0.6525, 0.5607], ["Ga", 0.3388, 0.1655, 0.5623], ["Ga", 0.503, 0.4975, 0.563], ["Ga", 0.6611, 0.8357, 0.5629], ["Ga", 0.5054, 0.0115, 0.5608], ["Ga", 0.692, 0.3423, 0.5606], ["Ga", 0.8387, 0.6772, 0.5624], ["Ga", 0.8368, 0.1695, 0.5512], ["N", 0.1567, 0.6565, 0.5477], ["N", 0.3362, 0.0008, 0.5474], ["N", 0.1747, 0.1683, 0.5463], ["N", 0.3327, 0.4909, 0.5484], ["N", 0.4929, 0.8325, 0.5494], ["N", 0.5117, 0.3326, 0.5503], ["N", 0.6675, 0.6719, 0.5495], ["N", 0.8329, 0.9984, 0.5474], ["N", 0.6711, 0.17, 0.5456], ["N", 0.8336, 0.5151, 0.5453], ["N", 0.0083, 0.8372, 0.5478], ["N", 0.0047, 0.3339, 0.5454], ["Ga", 0.1661, 0.666, 0.5085], ["Ga", 0.3332, 0.0003, 0.5087], ["Ga", 0.1713, 0.1702, 0.5072], ["Ga", 0.3342, 0.4993, 0.5091], ["Ga", 0.4984, 0.833, 0.5094], ["Ga", 0.5018, 0.3338, 0.5098], ["Ga", 0.6664, 0.6665, 0.5097], ["Ga", 0.8306, 0.9973, 0.5064], ["Ga", 0.6639, 0.167, 0.5067], ["Ga", 0.8326, 0.5019, 0.5073], ["Ga", 0.0009, 0.8297, 0.5078], ["Ga", 0.0036, 0.3361, 0.5066], ["N", 0.0, 0.5, 0.4956], ["N", 0.1667, 0.8333, 0.4956], ["N", 0.0, 0.0, 0.4956], ["N", 0.1667, 0.3333, 0.4956], ["N", 0.3333, 0.6667, 0.4956], ["N", 0.3333, 0.1667, 0.4956], ["N", 0.5, 0.5, 0.4956], ["N", 0.6667, 0.8333, 0.4956], ["N", 0.5, 0.0, 0.4956], ["N", 0.6667, 0.3333, 0.4956], ["N", 0.8333, 0.6667, 0.4956], ["N", 0.8333, 0.1667, 0.4956], ["Ga", 0.0, 0.5, 0.4566], ["Ga", 0.1667, 0.8333, 0.4566], ["Ga", 0.0, 0.0, 0.4566], ["Ga", 0.1667, 0.3333, 0.4566], ["Ga", 0.3333, 0.6667, 0.4566], ["Ga", 0.3333, 0.1667, 0.4566], ["Ga", 0.5, 0.5, 0.4566], ["Ga", 0.6667, 0.8333, 0.4566], ["Ga", 0.5, 0.0, 0.4566], ["Ga", 0.6667, 0.3333, 0.4566], ["Ga", 0.8333, 0.6667, 0.4566], ["Ga", 0.8333, 0.1667, 0.4566], ["N", 0.1667, 0.6667, 0.4438], ["N", 0.3333, 1.0, 0.4438], ["N", 0.1667, 0.1667, 0.4438], ["N", 0.3333, 0.5, 0.4438], ["N", 0.5, 0.8333, 0.4438], ["N", 0.5, 0.3333, 0.4438], ["N", 0.6667, 0.6667, 0.4438], ["N", 0.8333, 1.0, 0.4438], ["N", 0.6667, 0.1667, 0.4438], ["N", 0.8333, 0.5, 0.4438], ["N", 0.0, 0.8333, 0.4438], ["N", 1.0, 0.3333, 0.4438], ["Ga", 0.1667, 0.6667, 0.4047], ["Ga", 0.3333, 1.0, 0.4047], ["Ga", 0.1667, 0.1667, 0.4047], ["Ga", 0.3333, 0.5, 0.4047], ["Ga", 0.5, 0.8333, 0.4047], ["Ga", 0.5, 0.3333, 0.4047], ["Ga", 0.6667, 0.6667, 0.4047], ["Ga", 0.8333, 1.0, 0.4047], ["Ga", 0.6667, 0.1667, 0.4047], ["Ga", 0.8333, 0.5, 0.4047], ["Ga", 0.0, 0.8333, 0.4047], ["Ga", 1.0, 0.3333, 0.4047], ["N", 0.0, 0.5, 0.3919], ["N", 0.1667, 0.8333, 0.3919], ["N", 0.0, 0.0, 0.3919], ["N", 0.1667, 0.3333, 0.3919], ["N", 0.3333, 0.6667, 0.3919], ["N", 0.3333, 0.1667, 0.3919], ["N", 0.5, 0.5, 0.3919], ["N", 0.6667, 0.8333, 0.3919], ["N", 0.5, 0.0, 0.3919], ["N", 0.6667, 0.3333, 0.3919], ["N", 0.8333, 0.6667, 0.3919], ["N", 0.8333, 0.1667, 0.3919], ["Ga", 0.0, 0.5, 0.3528], ["Ga", 0.1667, 0.8333, 0.3528], ["Ga", 0.0, 0.0, 0.3528], ["Ga", 0.1667, 0.3333, 0.3528], ["Ga", 0.3333, 0.6667, 0.3528], ["Ga", 0.3333, 0.1667, 0.3528], ["Ga", 0.5, 0.5, 0.3528], ["Ga", 0.6667, 0.8333, 0.3528], ["Ga", 0.5, 0.0, 0.3528], ["Ga", 0.6667, 0.3333, 0.3528], ["Ga", 0.8333, 0.6667, 0.3528], ["Ga", 0.8333, 0.1667, 0.3528], ["N", 0.1667, 0.6667, 0.34], ["N", 0.3333, 1.0, 0.34], ["N", 0.1667, 0.1667, 0.34], ["N", 0.3333, 0.5, 0.34], ["N", 0.5, 0.8333, 0.34], ["N", 0.5, 0.3333, 0.34], ["N", 0.6667, 0.6667, 0.34], ["N", 0.8333, 1.0, 0.34], ["N", 0.6667, 0.1667, 0.34], ["N", 0.8333, 0.5, 0.34], ["N", 0.0, 0.8333, 0.34], ["N", 1.0, 0.3333, 0.34], ["H", 0.3333, 1.0, 0.3197], ["H", 0.1667, 0.1667, 0.3197], ["H", 0.3333, 0.5, 0.3197], ["H", 0.5, 0.8333, 0.3197], ["H", 0.6667, 0.6667, 0.3197], ["H", 0.6667, 0.1667, 0.3197], ["H", 0.8333, 0.5, 0.3197], ["H", 0.0, 0.8333, 0.3197], ["H", 1.0, 0.3333, 0.3197], ["Ga", 0.0005, 0.5005, 0.0087], ["Ga", 0.1626, 0.831, 0.9985], ["Ga", 0.0053, 0.9975, 0.999], ["Ga", 0.1711, 0.3305, 0.9985], ["Ga", 0.3277, 0.6606, 0.998], ["Ga", 0.3347, 0.1681, 0.0108], ["Ga", 0.4987, 0.4994, 0.9997], ["Ga", 0.6663, 0.833, 0.0066], ["Ga", 0.4975, 0.0023, 0.9971], ["Ga", 0.675, 0.3315, 0.9981], ["Ga", 0.8315, 0.668, 0.0002], ["Ga", 0.8314, 0.1659, 0.9966], ["N", 0.1685, 0.6688, 0.0134], ["N", 0.3311, 0.9969, 0.0131], ["N", 0.1653, 0.1657, 0.0146], ["N", 0.3326, 0.4991, 0.0128], ["N", 0.4961, 0.8326, 0.0109], ["N", 0.5072, 0.3349, 0.0125], ["N", 0.6632, 0.6647, 0.0139], ["N", 0.8365, 0.0013, 0.0115], ["N", 0.6661, 0.1626, 0.012], ["N", 0.8325, 0.5008, 0.0137], ["N", 0.9992, 0.8309, 0.0134], ["N", 0.0008, 0.3308, 0.0117], ["Ga", 0.1692, 0.6692, 0.0527], ["Ga", 0.3331, 0.9964, 0.0527], ["Ga", 0.1637, 0.1666, 0.0533], ["Ga", 0.333, 0.4999, 0.0514], ["Ga", 0.4977, 0.8333, 0.0517], ["Ga", 0.5044, 0.3369, 0.0527], ["Ga", 0.6664, 0.6654, 0.0529], ["Ga", 0.8357, 0.0022, 0.0518], ["Ga", 0.6667, 0.1659, 0.0509], ["Ga", 0.8313, 0.5002, 0.0529], ["Ga", 0.0003, 0.8332, 0.0517], ["Ga", 0.0, 0.3304, 0.0521], ["N", 0.0, 0.5, 0.0646], ["N", 0.1667, 0.8333, 0.0646], ["N", 0.0, 0.0, 0.0646], ["N", 0.1667, 0.3333, 0.0646], ["N", 0.3333, 0.6667, 0.0646], ["N", 0.3333, 0.1667, 0.0646], ["N", 0.5, 0.5, 0.0646], ["N", 0.6667, 0.8333, 0.0646], ["N", 0.5, 0.0, 0.0646], ["N", 0.6667, 0.3333, 0.0646], ["N", 0.8333, 0.6667, 0.0646], ["N", 0.8333, 0.1667, 0.0646], ["Ga", 0.0, 0.5, 0.1037], ["Ga", 0.1667, 0.8333, 0.1037], ["Ga", 0.0, 0.0, 0.1037], ["Ga", 0.1667, 0.3333, 0.1037], ["Ga", 0.3333, 0.6667, 0.1037], ["Ga", 0.3333, 0.1667, 0.1037], ["Ga", 0.5, 0.5, 0.1037], ["Ga", 0.6667, 0.8333, 0.1037], ["Ga", 0.5, 0.0, 0.1037], ["Ga", 0.6667, 0.3333, 0.1037], ["Ga", 0.8333, 0.6667, 0.1037], ["Ga", 0.8333, 0.1667, 0.1037], ["N", 0.1667, 0.6667, 0.1165], ["N", 0.3333, 1.0, 0.1165], ["N", 0.1667, 0.1667, 0.1165], ["N", 0.3333, 0.5, 0.1165], ["N", 0.5, 0.8333, 0.1165], ["N", 0.5, 0.3333, 0.1165], ["N", 0.6667, 0.6667, 0.1165], ["N", 0.8333, 1.0, 0.1165], ["N", 0.6667, 0.1667, 0.1165], ["N", 0.8333, 0.5, 0.1165], ["N", 0.0, 0.8333, 0.1165], ["N", 1.0, 0.3333, 0.1165], ["Ga", 0.1667, 0.6667, 0.1556], ["Ga", 0.3333, 1.0, 0.1556], ["Ga", 0.1667, 0.1667, 0.1556], ["Ga", 0.3333, 0.5, 0.1556], ["Ga", 0.5, 0.8333, 0.1556], ["Ga", 0.5, 0.3333, 0.1556], ["Ga", 0.6667, 0.6667, 0.1556], ["Ga", 0.8333, 1.0, 0.1556], ["Ga", 0.6667, 0.1667, 0.1556], ["Ga", 0.8333, 0.5, 0.1556], ["Ga", 0.0, 0.8333, 0.1556], ["Ga", 1.0, 0.3333, 0.1556], ["N", 0.0, 0.5, 0.1684], ["N", 0.1667, 0.8333, 0.1684], ["N", 0.0, 0.0, 0.1684], ["N", 0.1667, 0.3333, 0.1684], ["N", 0.3333, 0.6667, 0.1684], ["N", 0.3333, 0.1667, 0.1684], ["N", 0.5, 0.5, 0.1684], ["N", 0.6667, 0.8333, 0.1684], ["N", 0.5, 0.0, 0.1684], ["N", 0.6667, 0.3333, 0.1684], ["N", 0.8333, 0.6667, 0.1684], ["N", 0.8333, 0.1667, 0.1684], ["Ga", 0.0, 0.5, 0.2075], ["Ga", 0.1667, 0.8333, 0.2075], ["Ga", 0.0, 0.0, 0.2075], ["Ga", 0.1667, 0.3333, 0.2075], ["Ga", 0.3333, 0.6667, 0.2075], ["Ga", 0.3333, 0.1667, 0.2075], ["Ga", 0.5, 0.5, 0.2075], ["Ga", 0.6667, 0.8333, 0.2075], ["Ga", 0.5, 0.0, 0.2075], ["Ga", 0.6667, 0.3333, 0.2075], ["Ga", 0.8333, 0.6667, 0.2075], ["Ga", 0.8333, 0.1667, 0.2075], ["N", 0.1667, 0.6667, 0.2202], ["N", 0.3333, 1.0, 0.2202], ["N", 0.1667, 0.1667, 0.2202], ["N", 0.3333, 0.5, 0.2202], ["N", 0.5, 0.8333, 0.2202], ["N", 0.5, 0.3333, 0.2202], ["N", 0.6667, 0.6667, 0.2202], ["N", 0.8333, 1.0, 0.2202], ["N", 0.6667, 0.1667, 0.2202], ["N", 0.8333, 0.5, 0.2202], ["N", 0.0, 0.8333, 0.2202], ["N", 1.0, 0.3333, 0.2202], ["H", 0.3333, 1.0, 0.2406], ["H", 0.1667, 0.1667, 0.2406], ["H", 0.3333, 0.5, 0.2406], ["H", 0.5, 0.8333, 0.2406], ["H", 0.6667, 0.6667, 0.2406], ["H", 0.6667, 0.1667, 0.2406], ["H", 0.8333, 0.5, 0.2406], ["H", 0.0, 0.8333, 0.2406], ["H", 1.0, 0.3333, 0.2406], ["O", 0.0592, 0.2632, 0.6908], ["O", 0.5355, 0.6935, 0.8377], ["La", 0.7303, 0.8794, 0.8165], ["La", 0.4342, 0.8416, 0.6172], ["O", 0.9027, 0.628, 0.7253], ["La", 0.3889, 0.13, 0.8764], ["O", 0.9082, 0.5799, 0.9183], ["Sr", 0.4467, 0.7198, 0.7397], ["O", 0.7654, 0.9561, 0.8617], ["O", 0.1213, 0.3777, 0.9151], ["Sr", 0.2873, 0.7768, 0.6813], ["Sr", 0.7986, 0.057, 0.6926], ["O", 0.0724, 0.4267, 0.6381], ["O", 0.2515, 0.2381, 0.7283], ["O", 0.7883, 0.2242, 0.6596], ["O", 0.8385, 0.1742, 0.9605], ["O", 0.1051, 0.265, 0.5956], ["O", 0.7349, 0.6369, 0.6633], ["O", 0.3628, 0.2952, 0.6552], ["La", 0.3499, 0.5884, 0.8049], ["O", 0.3045, 0.4923, 0.7636], ["O", 0.641, 0.5689, 0.8939], ["O", 0.7206, 0.3494, 0.963], ["O", 0.5739, 0.3263, 0.7151], ["O", 0.1834, 0.564, 0.8375], ["La", 0.7748, 0.4058, 0.7438], ["O", 0.3457, 0.7726, 0.7822], ["La", 0.4402, 0.3837, 0.7563], ["La", 0.4711, 0.0893, 0.7156], ["Sr", 0.7606, 0.7175, 0.7476], ["O", 0.8511, 0.293, 0.892], ["O", 0.043, 0.0044, 0.9639], ["O", 0.502, 0.4957, 0.5997], ["La", 0.412, 0.9948, 0.7954], ["O", 0.9031, 0.9205, 0.7158], ["O", 0.6585, 0.8245, 0.7732], ["O", 0.0543, 0.6601, 0.6632], ["La", 0.2819, 0.4409, 0.6251], ["La", 0.099, 0.359, 0.7389], ["Sr", 0.2993, 0.1047, 0.9483], ["O", 0.0046, 0.1614, 0.7723], ["Sr", 0.0926, 0.0186, 0.7476], ["Sr", 0.0277, 0.6047, 0.6171], ["O", 0.6693, 0.4878, 0.7759], ["La", 0.1135, 0.1909, 0.8134], ["La", 0.9799, 0.8054, 0.9338], ["O", 0.8469, 0.3811, 0.5869], ["O", 0.5966, 0.2751, 0.8514], ["La", 0.6365, 0.766, 0.889], ["Sr", 0.3719, 0.7884, 0.8597], ["La", 0.3337, 0.4965, 0.9341], ["Sr", 0.0016, 0.9855, 0.8724], ["Sr", 0.7394, 0.0695, 0.7608], ["Sr", 0.9888, 0.1362, 0.9344], ["Sr", 0.6472, 0.1503, 0.9293], ["La", 0.4798, 0.1898, 0.6295], ["La", 0.946, 0.772, 0.6859], ["O", 0.5119, 0.0067, 0.888], ["Sr", 0.5324, 0.4791, 0.6873], ["O", 0.2865, 0.6214, 0.5965], ["La", 0.6703, 0.6867, 0.6245], ["O", 0.8469, 0.2528, 0.7251], ["O", 0.5425, 0.5768, 0.7289], ["O", 0.8088, 0.6686, 0.965], ["Sr", 0.881, 0.2188, 0.6179], ["O", 0.1927, 0.9783, 0.9077], ["O", 0.8696, 0.7085, 0.5985], ["O", 0.197, 0.8289, 0.5978], ["O", 0.3972, 0.6855, 0.9027], ["Sr", 0.1346, 0.7124, 0.7478], ["O", 0.6342, 0.0261, 0.8135], ["La", 0.1757, 0.1498, 0.6839], ["O", 0.8677, 0.586, 0.8337], ["O", 0.8532, 0.8986, 0.9118], ["O", 0.9497, 0.2521, 0.8337], ["O", 0.5463, 0.135, 0.7596], ["O", 0.4521, 0.6729, 0.6441], ["O", 0.9773, 0.9544, 0.8243], ["O", 0.4004, 0.9851, 0.6492], ["O", 0.1848, 0.31, 0.9633], ["O", 0.6639, 0.8678, 0.599], ["O", 0.4907, 0.2472, 0.918], ["Sr", 0.0899, 0.9621, 0.6131], ["O", 0.3161, 0.1513, 0.5985], ["La", 0.6575, 0.4797, 0.9356], ["Sr", 0.6057, 0.465, 0.8228], ["O", 0.557, 0.9427, 0.714], ["O", 0.0174, 0.9732, 0.6562], ["O", 0.2963, 0.6389, 0.9622], ["O", 0.2988, 0.9465, 0.8412], ["Sr", 0.0707, 0.8046, 0.8198], ["La", 0.9767, 0.4165, 0.6792], ["La", 0.0922, 0.3756, 0.8706], ["O", 0.169, 0.22, 0.8628], ["O", 0.1662, 0.8304, 0.9626], ["O", 0.4734, 0.0121, 0.9615], ["O", 0.1985, 0.587, 0.7145], ["La", 0.7135, 0.1376, 0.8565], ["O", 0.1806, 0.9183, 0.7789], ["Sr", 0.3297, 0.8253, 0.9311], ["O", 0.2231, 0.9315, 0.7098], ["Sr", 0.7936, 0.4828, 0.8764], ["Sr", 0.9644, 0.428, 0.94], ["Sr", 0.9534, 0.4486, 0.8121], ["O", 0.5405, 0.0682, 0.5962], ["O", 0.3595, 0.3633, 0.8057], ["O", 0.4973, 0.4919, 0.9637], ["O", 0.9943, 0.4758, 0.7667]]}, "structure_after_r2scan": {"lattice_angstrom": [[9.567, 5.524, 0.0], [-9.567, 5.524, 0.0], [0.0, 0.0, 50.078]], "sites_fractional": [["Ga", 0.988, 0.484, 0.5559], ["Ga", 0.173, 0.8316, 0.5617], ["Ga", 0.0028, 0.0052, 0.5539], ["Ga", 0.1625, 0.3239, 0.5609], ["Ga", 0.3211, 0.6518, 0.5604], ["Ga", 0.3399, 0.1653, 0.5635], ["Ga", 0.5022, 0.4985, 0.5628], ["Ga", 0.6625, 0.8378, 0.5629], ["Ga", 0.5038, 0.0078, 0.5613], ["Ga", 0.6827, 0.3328, 0.5587], ["Ga", 0.8351, 0.6702, 0.5619], ["Ga", 0.8373, 0.1866, 0.5582], ["N", 0.1574, 0.6584, 0.5472], ["N", 0.335, 0.9998, 0.5477], ["N", 0.175, 0.1657, 0.5469], ["N", 0.3327, 0.4911, 0.5479], ["N", 0.4919, 0.8301, 0.5492], ["N", 0.5092, 0.3332, 0.5496], ["N", 0.6678, 0.6721, 0.5491], ["N", 0.8336, 0.0082, 0.5493], ["N", 0.6655, 0.1636, 0.5449], ["N", 0.8336, 0.5066, 0.546], ["N", 0.0036, 0.8364, 0.5482], ["N", 0.0081, 0.3327, 0.5441], ["Ga", 0.1663, 0.6663, 0.5085], ["Ga", 0.3338, 0.0006, 0.5093], ["Ga", 0.1703, 0.1687, 0.5081], ["Ga", 0.3335, 0.4987, 0.5092], ["Ga", 0.4984, 0.8332, 0.5097], ["Ga", 0.5009, 0.3333, 0.5098], ["Ga", 0.6662, 0.6671, 0.5098], ["Ga", 0.831, 0.0005, 0.5085], ["Ga", 0.6653, 0.1657, 0.5071], ["Ga", 0.8326, 0.5013, 0.5075], ["Ga", 0.0008, 0.8317, 0.5086], ["Ga", 0.0018, 0.3332, 0.5066], ["N", 0.0, 0.5, 0.4956], ["N", 0.1667, 0.8333, 0.4956], ["N", 0.0, 0.0, 0.4956], ["N", 0.1667, 0.3333, 0.4956], ["N", 0.3333, 0.6667, 0.4956], ["N", 0.3333, 0.1667, 0.4956], ["N", 0.5, 0.5, 0.4956], ["N", 0.6667, 0.8333, 0.4956], ["N", 0.5, 0.0, 0.4956], ["N", 0.6667, 0.3333, 0.4956], ["N", 0.8333, 0.6667, 0.4956], ["N", 0.8333, 0.1667, 0.4956], ["Ga", 0.0, 0.5, 0.4566], ["Ga", 0.1667, 0.8333, 0.4566], ["Ga", 0.0, 0.0, 0.4566], ["Ga", 0.1667, 0.3333, 0.4566], ["Ga", 0.3333, 0.6667, 0.4566], ["Ga", 0.3333, 0.1667, 0.4566], ["Ga", 0.5, 0.5, 0.4566], ["Ga", 0.6667, 0.8333, 0.4566], ["Ga", 0.5, 0.0, 0.4566], ["Ga", 0.6667, 0.3333, 0.4566], ["Ga", 0.8333, 0.6667, 0.4566], ["Ga", 0.8333, 0.1667, 0.4566], ["N", 0.1667, 0.6667, 0.4438], ["N", 0.3333, 1.0, 0.4438], ["N", 0.1667, 0.1667, 0.4438], ["N", 0.3333, 0.5, 0.4438], ["N", 0.5, 0.8333, 0.4438], ["N", 0.5, 0.3333, 0.4438], ["N", 0.6667, 0.6667, 0.4438], ["N", 0.8333, 1.0, 0.4438], ["N", 0.6667, 0.1667, 0.4438], ["N", 0.8333, 0.5, 0.4438], ["N", 0.0, 0.8333, 0.4438], ["N", 1.0, 0.3333, 0.4438], ["Ga", 0.1667, 0.6667, 0.4047], ["Ga", 0.3333, 1.0, 0.4047], ["Ga", 0.1667, 0.1667, 0.4047], ["Ga", 0.3333, 0.5, 0.4047], ["Ga", 0.5, 0.8333, 0.4047], ["Ga", 0.5, 0.3333, 0.4047], ["Ga", 0.6667, 0.6667, 0.4047], ["Ga", 0.8333, 1.0, 0.4047], ["Ga", 0.6667, 0.1667, 0.4047], ["Ga", 0.8333, 0.5, 0.4047], ["Ga", 0.0, 0.8333, 0.4047], ["Ga", 1.0, 0.3333, 0.4047], ["N", 0.0, 0.5, 0.3919], ["N", 0.1667, 0.8333, 0.3919], ["N", 0.0, 0.0, 0.3919], ["N", 0.1667, 0.3333, 0.3919], ["N", 0.3333, 0.6667, 0.3919], ["N", 0.3333, 0.1667, 0.3919], ["N", 0.5, 0.5, 0.3919], ["N", 0.6667, 0.8333, 0.3919], ["N", 0.5, 0.0, 0.3919], ["N", 0.6667, 0.3333, 0.3919], ["N", 0.8333, 0.6667, 0.3919], ["N", 0.8333, 0.1667, 0.3919], ["Ga", 0.0, 0.5, 0.3528], ["Ga", 0.1667, 0.8333, 0.3528], ["Ga", 0.0, 0.0, 0.3528], ["Ga", 0.1667, 0.3333, 0.3528], ["Ga", 0.3333, 0.6667, 0.3528], ["Ga", 0.3333, 0.1667, 0.3528], ["Ga", 0.5, 0.5, 0.3528], ["Ga", 0.6667, 0.8333, 0.3528], ["Ga", 0.5, 0.0, 0.3528], ["Ga", 0.6667, 0.3333, 0.3528], ["Ga", 0.8333, 0.6667, 0.3528], ["Ga", 0.8333, 0.1667, 0.3528], ["N", 0.1667, 0.6667, 0.34], ["N", 0.3333, 1.0, 0.34], ["N", 0.1667, 0.1667, 0.34], ["N", 0.3333, 0.5, 0.34], ["N", 0.5, 0.8333, 0.34], ["N", 0.5, 0.3333, 0.34], ["N", 0.6667, 0.6667, 0.34], ["N", 0.8333, 1.0, 0.34], ["N", 0.6667, 0.1667, 0.34], ["N", 0.8333, 0.5, 0.34], ["N", 0.0, 0.8333, 0.34], ["N", 1.0, 0.3333, 0.34], ["H", 0.3333, 1.0, 0.3197], ["H", 0.1667, 0.1667, 0.3197], ["H", 0.3333, 0.5, 0.3197], ["H", 0.5, 0.8333, 0.3197], ["H", 0.6667, 0.6667, 0.3197], ["H", 0.6667, 0.1667, 0.3197], ["H", 0.8333, 0.5, 0.3197], ["H", 0.0, 0.8333, 0.3197], ["H", 1.0, 0.3333, 0.3197], ["Ga", 0.0013, 0.5007, 0.0074], ["Ga", 0.1621, 0.8333, 0.9972], ["Ga", 0.0005, 0.9964, 0.9993], ["Ga", 0.1733, 0.3295, 0.997], ["Ga", 0.3268, 0.6596, 0.9971], ["Ga", 0.3346, 0.1686, 0.0099], ["Ga", 0.4982, 0.5035, 0.9993], ["Ga", 0.6659, 0.8324, 0.0057], ["Ga", 0.4984, 0.0023, 0.9972], ["Ga", 0.6738, 0.3323, 0.998], ["Ga", 0.8329, 0.669, 0.0001], ["Ga", 0.8307, 0.1676, 0.996], ["N", 0.1681, 0.6706, 0.0127], ["N", 0.3313, 0.9978, 0.013], ["N", 0.1647, 0.1647, 0.0144], ["N", 0.3306, 0.4985, 0.0127], ["N", 0.4956, 0.8311, 0.011], ["N", 0.5059, 0.3371, 0.0122], ["N", 0.6646, 0.666, 0.0141], ["N", 0.8336, 0.0022, 0.0119], ["N", 0.6663, 0.1643, 0.0122], ["N", 0.8335, 0.5008, 0.0136], ["N", 0.9999, 0.832, 0.0135], ["N", 0.0031, 0.3317, 0.0113], ["Ga", 0.169, 0.6695, 0.0519], ["Ga", 0.3329, 0.9965, 0.0521], ["Ga", 0.1637, 0.1666, 0.0528], ["Ga", 0.3324, 0.4997, 0.051], ["Ga", 0.4976, 0.8329, 0.0512], ["Ga", 0.5042, 0.3371, 0.0521], ["Ga", 0.6665, 0.6657, 0.0525], ["Ga", 0.8348, 0.002, 0.0515], ["Ga", 0.6668, 0.1661, 0.0507], ["Ga", 0.8318, 0.5004, 0.0524], ["Ga", 0.0006, 0.8333, 0.0514], ["Ga", 0.0005, 0.3306, 0.0513], ["N", 0.0, 0.5, 0.0646], ["N", 0.1667, 0.8333, 0.0646], ["N", 0.0, 0.0, 0.0646], ["N", 0.1667, 0.3333, 0.0646], ["N", 0.3333, 0.6667, 0.0646], ["N", 0.3333, 0.1667, 0.0646], ["N", 0.5, 0.5, 0.0646], ["N", 0.6667, 0.8333, 0.0646], ["N", 0.5, 0.0, 0.0646], ["N", 0.6667, 0.3333, 0.0646], ["N", 0.8333, 0.6667, 0.0646], ["N", 0.8333, 0.1667, 0.0646], ["Ga", 0.0, 0.5, 0.1037], ["Ga", 0.1667, 0.8333, 0.1037], ["Ga", 0.0, 0.0, 0.1037], ["Ga", 0.1667, 0.3333, 0.1037], ["Ga", 0.3333, 0.6667, 0.1037], ["Ga", 0.3333, 0.1667, 0.1037], ["Ga", 0.5, 0.5, 0.1037], ["Ga", 0.6667, 0.8333, 0.1037], ["Ga", 0.5, 0.0, 0.1037], ["Ga", 0.6667, 0.3333, 0.1037], ["Ga", 0.8333, 0.6667, 0.1037], ["Ga", 0.8333, 0.1667, 0.1037], ["N", 0.1667, 0.6667, 0.1165], ["N", 0.3333, 1.0, 0.1165], ["N", 0.1667, 0.1667, 0.1165], ["N", 0.3333, 0.5, 0.1165], ["N", 0.5, 0.8333, 0.1165], ["N", 0.5, 0.3333, 0.1165], ["N", 0.6667, 0.6667, 0.1165], ["N", 0.8333, 1.0, 0.1165], ["N", 0.6667, 0.1667, 0.1165], ["N", 0.8333, 0.5, 0.1165], ["N", 0.0, 0.8333, 0.1165], ["N", 1.0, 0.3333, 0.1165], ["Ga", 0.1667, 0.6667, 0.1556], ["Ga", 0.3333, 1.0, 0.1556], ["Ga", 0.1667, 0.1667, 0.1556], ["Ga", 0.3333, 0.5, 0.1556], ["Ga", 0.5, 0.8333, 0.1556], ["Ga", 0.5, 0.3333, 0.1556], ["Ga", 0.6667, 0.6667, 0.1556], ["Ga", 0.8333, 1.0, 0.1556], ["Ga", 0.6667, 0.1667, 0.1556], ["Ga", 0.8333, 0.5, 0.1556], ["Ga", 0.0, 0.8333, 0.1556], ["Ga", 1.0, 0.3333, 0.1556], ["N", 0.0, 0.5, 0.1684], ["N", 0.1667, 0.8333, 0.1684], ["N", 0.0, 0.0, 0.1684], ["N", 0.1667, 0.3333, 0.1684], ["N", 0.3333, 0.6667, 0.1684], ["N", 0.3333, 0.1667, 0.1684], ["N", 0.5, 0.5, 0.1684], ["N", 0.6667, 0.8333, 0.1684], ["N", 0.5, 0.0, 0.1684], ["N", 0.6667, 0.3333, 0.1684], ["N", 0.8333, 0.6667, 0.1684], ["N", 0.8333, 0.1667, 0.1684], ["Ga", 0.0, 0.5, 0.2075], ["Ga", 0.1667, 0.8333, 0.2075], ["Ga", 0.0, 0.0, 0.2075], ["Ga", 0.1667, 0.3333, 0.2075], ["Ga", 0.3333, 0.6667, 0.2075], ["Ga", 0.3333, 0.1667, 0.2075], ["Ga", 0.5, 0.5, 0.2075], ["Ga", 0.6667, 0.8333, 0.2075], ["Ga", 0.5, 0.0, 0.2075], ["Ga", 0.6667, 0.3333, 0.2075], ["Ga", 0.8333, 0.6667, 0.2075], ["Ga", 0.8333, 0.1667, 0.2075], ["N", 0.1667, 0.6667, 0.2202], ["N", 0.3333, 1.0, 0.2202], ["N", 0.1667, 0.1667, 0.2202], ["N", 0.3333, 0.5, 0.2202], ["N", 0.5, 0.8333, 0.2202], ["N", 0.5, 0.3333, 0.2202], ["N", 0.6667, 0.6667, 0.2202], ["N", 0.8333, 1.0, 0.2202], ["N", 0.6667, 0.1667, 0.2202], ["N", 0.8333, 0.5, 0.2202], ["N", 0.0, 0.8333, 0.2202], ["N", 1.0, 0.3333, 0.2202], ["H", 0.3333, 1.0, 0.2406], ["H", 0.1667, 0.1667, 0.2406], ["H", 0.3333, 0.5, 0.2406], ["H", 0.5, 0.8333, 0.2406], ["H", 0.6667, 0.6667, 0.2406], ["H", 0.6667, 0.1667, 0.2406], ["H", 0.8333, 0.5, 0.2406], ["H", 0.0, 0.8333, 0.2406], ["H", 1.0, 0.3333, 0.2406], ["O", 0.9968, 0.2488, 0.6909], ["O", 0.5489, 0.6863, 0.837], ["La", 0.7079, 0.8917, 0.8166], ["La", 0.428, 0.8277, 0.6174], ["O", 0.849, 0.6235, 0.7248], ["La", 0.3656, 0.1418, 0.8777], ["O", 0.894, 0.5919, 0.9155], ["Sr", 0.376, 0.6956, 0.7374], ["O", 0.7359, 0.9691, 0.8617], ["O", 0.1089, 0.384, 0.9158], ["Sr", 0.2512, 0.7819, 0.6815], ["Sr", 0.7423, 0.0526, 0.6931], ["O", 0.0621, 0.4213, 0.6401], ["O", 0.1871, 0.2123, 0.7308], ["O", 0.7373, 0.2269, 0.6541], ["O", 0.839, 0.1824, 0.9604], ["O", 0.1004, 0.2657, 0.5947], ["O", 0.7086, 0.6143, 0.6633], ["O", 0.3211, 0.2818, 0.6564], ["La", 0.3548, 0.6135, 0.8028], ["O", 0.2391, 0.4752, 0.7654], ["O", 0.5989, 0.5561, 0.8964], ["O", 0.7124, 0.3507, 0.963], ["O", 0.5165, 0.3092, 0.7147], ["O", 0.1899, 0.5852, 0.8361], ["La", 0.721, 0.3955, 0.744], ["O", 0.2957, 0.7663, 0.7795], ["La", 0.3835, 0.372, 0.7565], ["La", 0.4052, 0.0782, 0.7201], ["Sr", 0.6964, 0.7037, 0.746], ["O", 0.826, 0.3034, 0.8934], ["O", 0.0204, 0.001, 0.9642], ["O", 0.4975, 0.498, 0.5991], ["La", 0.3594, 0.9825, 0.7964], ["O", 0.845, 0.9126, 0.7153], ["O", 0.5889, 0.7958, 0.7758], ["O", 0.0298, 0.6674, 0.6601], ["La", 0.2795, 0.4336, 0.6251], ["La", 0.0324, 0.3392, 0.7401], ["Sr", 0.28, 0.1146, 0.9487], ["O", 0.9325, 0.1422, 0.7737], ["Sr", 0.0203, 0.0019, 0.7505], ["Sr", 0.0189, 0.5936, 0.6156], ["O", 0.6182, 0.4866, 0.7735], ["La", 0.0832, 0.2201, 0.8127], ["La", 0.9676, 0.815, 0.9319], ["O", 0.843, 0.3321, 0.5836], ["O", 0.5685, 0.2821, 0.8523], ["La", 0.6131, 0.7588, 0.8861], ["Sr", 0.3654, 0.8171, 0.8578], ["La", 0.3288, 0.4961, 0.9313], ["Sr", 0.9763, 0.0174, 0.8724], ["Sr", 0.6729, 0.0461, 0.7597], ["Sr", 0.9845, 0.1394, 0.9333], ["Sr", 0.6324, 0.1549, 0.9285], ["La", 0.5117, 0.188, 0.6322], ["La", 0.9094, 0.771, 0.6864], ["O", 0.4758, 0.0134, 0.8903], ["Sr", 0.4965, 0.4713, 0.6858], ["O", 0.2796, 0.6158, 0.5958], ["La", 0.6746, 0.6828, 0.6238], ["O", 0.7835, 0.2315, 0.7259], ["O", 0.4783, 0.5607, 0.7272], ["O", 0.813, 0.6705, 0.9651], ["Sr", 0.8875, 0.1976, 0.6228], ["O", 0.1573, 0.0243, 0.9081], ["O", 0.8512, 0.6685, 0.5979], ["O", 0.1908, 0.8197, 0.5973], ["O", 0.3794, 0.6854, 0.9008], ["Sr", 0.0781, 0.704, 0.7471], ["O", 0.556, 0.9853, 0.8199], ["La", 0.1272, 0.1464, 0.6853], ["O", 0.8446, 0.592, 0.8329], ["O", 0.8277, 0.8899, 0.9107], ["O", 0.9184, 0.2851, 0.8342], ["O", 0.5008, 0.1336, 0.7624], ["O", 0.449, 0.6633, 0.6434], ["O", 0.9557, 0.9833, 0.8249], ["O", 0.3709, 0.9748, 0.6466], ["O", 0.2002, 0.2999, 0.9627], ["O", 0.6581, 0.8601, 0.599], ["O", 0.4748, 0.2547, 0.9205], ["Sr", 0.1471, 0.9725, 0.6238], ["O", 0.339, 0.1615, 0.5995], ["La", 0.6485, 0.4858, 0.9362], ["Sr", 0.5772, 0.4695, 0.8214], ["O", 0.4927, 0.9298, 0.7143], ["O", 0.9786, 0.9722, 0.6553], ["O", 0.2907, 0.6356, 0.9617], ["O", 0.2616, 0.9548, 0.8431], ["Sr", 0.0322, 0.823, 0.8223], ["La", 0.9483, 0.4258, 0.678], ["La", 0.0767, 0.4066, 0.8706], ["O", 0.1387, 0.2504, 0.8603], ["O", 0.1632, 0.8421, 0.9613], ["O", 0.4758, 0.0065, 0.962], ["O", 0.1372, 0.5746, 0.712], ["La", 0.6911, 0.1543, 0.8558], ["O", 0.1284, 0.9061, 0.7789], ["Sr", 0.3296, 0.8267, 0.9314], ["O", 0.1621, 0.9166, 0.7073], ["Sr", 0.7632, 0.4885, 0.8752], ["Sr", 0.9444, 0.4319, 0.9369], ["Sr", 0.964, 0.4906, 0.8104], ["O", 0.5425, 0.0564, 0.5968], ["O", 0.3301, 0.3654, 0.8045], ["O", 0.499, 0.519, 0.9637], ["O", 0.9394, 0.4658, 0.7642]]}, "definitions": "The barrier for holes is the channel's valence edge less the insulator's, and that for electrons is the insulator's conduction edge less the channel's. By our own rule, the glass's valence edge passes over one filled level for every 20 anions, which in oxides usually puts it 0.2 to 0.7 eV under the highest, and with nitrogen can put it further. Its conduction edge passes over up to as many empty levels that are spread over fewer than ten atoms.", "run_times": ["r²SCAN and HSE06 on the channel's crystal (4 atoms): 11 s on 16 vCPUs (Intel Xeon).", "melt, quench and vibrations of the glass with PET-MAD, 6 runs (99 atoms): 923 to 1,396 s each on 4 vCPUs (AMD EPYC, Intel Xeon).", "r²SCAN relaxation of the glass in the DFT code, 6 runs (99 atoms): 155 to 805 s each on 16 vCPUs (AMD EPYC, Intel Xeon).", "levels of the glass in the DFT code, once with HSE06 and twice with dielectric-dependent PBE0, 6 runs (99 atoms): 366 to 593 s each on 16 vCPUs (AMD EPYC).", "melt and quench of the insulator on the channel with PET-MAD, 10 runs (276 atoms): 1,069 to 6,337 s each on 16 vCPUs (AMD EPYC).", "r²SCAN relaxation of the stack in the DFT code, 10 runs (366 atoms): 748 to 1,651 s each on 16 vCPUs (Intel Xeon)."]}